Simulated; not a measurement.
{"formula": "K5Bi2F12", "space_group": "C2/m", "property": "magnetic ground state among collinear orders", "method": {"name": "r²SCAN", "program": "dft", "known_error": "On oxides and halides that come out as metals without a U in our tests, it told rightly whether a magnet has a net moment or is an antiferromagnet in 25 of 44, and gave moments to 32 of 38 that have no magnetic order. Its competing phases and elements may have used any of our builds. Put on one zero, their energies agreed within 0.13 meV per atom in nine of ten, but about one magnetic run in fifty ended in another state."}, "notes": ["The moments are spins alone, and a site's is that within a sphere whose radius is about 0.4 of its atom's shortest bond.", "A label such as F1 counts that element's sites, in the structure's order.", "The values with spin–orbit coupling rest on a further run, with no atom moved and the spins started along c. All the others leave it out.", "Without a U, r²SCAN can turn an insulating oxide or halide with moments into a metal.", "r²SCAN can give a metal moments that are too large, or that the real one lacks, and can choose the wrong order."], "caution": "Some of these results are doubtful; see the notes after them.", "values": {"magnetic_order": "ferromagnetic", "kind_of_order_is_decided_in_this_method": false, "net_moment_μB_per_formula_unit": 0.85, "magnetisation_T": 0.029, "site_moments_μB": {"Bi": 0.07, "F1": 0.06, "F2": 0.05, "F3": 0.05, "F4": 0.06}, "spin_polarisation_at_fermi_level_percent": -17, "with_spin_orbit": {"net_spin_moment_μB_per_formula_unit": 0.8}, "without_it_on_the_same_k_points": {"net_spin_moment_μB_per_formula_unit": 0.82}, "list_of_orders": [{"order": "parallel spins", "energy_meV_per_magnetic_atom": 0}, {"order": "no moments", "energy_meV_per_magnetic_atom": 0.5}]}, "structure": {"cell": {"a": 13.117, "b": 8.11, "c": 6.528, "beta": 100.15}, "sites": [["K", "2a", 0, 0, 0], ["K", "4i", 0.2417, 0, 0.4773], ["K", "4i", 0.3587, 0, 0.979], ["Bi", "4h", 0, 0.2515, 0.5], ["F", "4i", 0.073, 0, 0.6494], ["F", "4i", 0.4636, 0, 0.6682], ["F", "8j", 0.1036, 0.2017, 0.2663], ["F", "8j", 0.1485, 0.3063, 0.7137]], "relaxed_in": "r²SCAN", "starting_structure": "a calculated one from the Alexandria database"}, "ground_state": {"method": "r²SCAN", "program": "dft", "energy_above_hull_meV_per_atom": 74}, "notes_on_the_results": {"notes": ["By their coarse meshes of k-points, the list's energies can be several meV off.", "The polarisation is averaged over about 0.1 eV, and is negative since it favours the minority spin.", "The magnetic order is undecided, since no order with opposed spins was tried. The values are for parallel spins.", "This is the lowest state found from two collinear starts. The list's distances and energies, per Bi or F atom, are from rougher runs with fewer k-points, on the structure relaxed from parallel spins. With the two compared states relaxed and with the full k-points, the best other state lies 0.5 meV per Bi or F atom higher.", "The majority spin has a gap of 5.17 eV, with the Fermi level within 0.05 eV of its lower edge.", "By the formula's charges, its Bi has a partly filled s shell, so in the real crystal those ions may split into two valences, and have no moments. In our tests the lowest forms of BaBiO₃, SrBiO₃ and BiO₂ had two Bi sites and no moments."]}}